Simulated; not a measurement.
{"formula": "AgCo3(HPO4)2(PO4)", "space_group": "C2/c", "property": "magnetic ordering temperature, exchange couplings and magnons", "method": {"name": "r²SCAN+U (U = 2.3 eV on Co) fit to collinear orders' energies, with a classical Monte Carlo", "program": "The DFT code and UppASD 6.0.2", "known_error": "On oxides and fluorides with a U it was mostly too low, and came within a quarter of the measured ordering temperature for 7 of 9 in our first test but only 1 of 11 in a second, where it gave 0.1 to 2 times the measured one, and it was far too high for a ferromagnetic iodide."}, "notes": ["These values belong to the calculated collinear order, which may well not be the real one, and another order would have others.", "The couplings are from the energies of collinear orders, with the relaxed crystal held. 22 runs were made, in cells of up to 84 atoms. The k-meshes have 12 to 24 points.", "The model leaves out anisotropy, which can hold a collinear order against a small gain.", "The Curie–Weiss temperature is much rougher than an ordering temperature, and can have the wrong sign where couplings compete.", "A coupling's neighbours are the number of such pairs that an atom of its first site has, on average.", "With the same couplings, quantum spins S would have mean-field and Curie–Weiss temperatures (S + 1)/S times as large as these classical ones.", "With a U the couplings and magnons may still be too strong. Classical spins order too low, which can hide that in the temperature.", "An element's sites are numbered as they come in the structure.", "The remaining notes are on the crystal's structure and ground state.", "In our tests on oxides, the gap in r²SCAN with a U missed measured ones by 0.5 eV on average, and was about as often too wide as too narrow.", "r²SCAN+U can choose the wrong magnetic order, or give one to a crystal that really has none."], "caution": "Some of these results are doubtful; see the notes after them.", "values": {"curie_temperature_K": null, "mean_field_temperature_K": null, "curie_weiss_temperature_K": 2.6, "model_keeps_the_order": false, "magnon_bandwidth_meV": null, "mean_spins_with_what_they_induce_μB": {"Co1": 3.0, "Co2": 3.0}, "chief_couplings": [{"pair": "Co2–Co2", "distance_Å": 3.0, "neighbours": 1, "spins": "parallel", "J_meV": 4.0}, {"pair": "Co2–Co2", "distance_Å": 5.09, "neighbours": 1, "spins": "parallel", "J_meV": -0.21}, {"pair": "Co2–Co2", "distance_Å": 5.15, "neighbours": 2, "spins": "opposed", "J_meV": -0.16}, {"pair": "Co2–Co2", "distance_Å": 5.38, "neighbours": 1, "spins": "opposed", "J_meV": -2.63}, {"pair": "Co2–Co2", "distance_Å": 5.9, "neighbours": 2, "spins": "opposed", "J_meV": -0.01}, {"pair": "Co2–Co2", "distance_Å": 5.95, "neighbours": 1, "spins": "opposed", "J_meV": 1.41}, {"pair": "Co2–Co2", "distance_Å": 6.29, "neighbours": 2, "spins": "opposed", "J_meV": -0.64}, {"pair": "Co1–Co2", "distance_Å": 3.29, "neighbours": 2, "spins": "half opposed", "J_meV": 0.04}, {"pair": "Co1–Co2", "distance_Å": 4.19, "neighbours": 2, "spins": "half opposed", "J_meV": 0.05}, {"pair": "Co1–Co2", "distance_Å": 5.01, "neighbours": 2, "spins": "half opposed", "J_meV": 0.03}, {"pair": "Co1–Co2", "distance_Å": 5.36, "neighbours": 2, "spins": "half opposed", "J_meV": -0.1}, {"pair": "Co1–Co2", "distance_Å": 5.69, "neighbours": 2, "spins": "half opposed", "J_meV": -0.01}, {"pair": "Co1–Co2", "distance_Å": 6.02, "neighbours": 2, "spins": "half opposed", "J_meV": 0.05}, {"pair": "Co1–Co1", "distance_Å": 5.55, "neighbours": 2, "spins": "parallel", "J_meV": -0.09}, {"pair": "Co1–Co1", "distance_Å": 6.32, "neighbours": 2, "spins": "parallel", "J_meV": -0.01}]}, "structure": {"cell": {"a": 11.969, "b": 12.201, "c": 6.513, "beta": 114.28}, "sites": [["Ag", "4e", 0, 0.0415, 0.25], ["Co", "4e", 0, 0.7221, 0.25], ["Co", "8f", 0.2118, 0.1634, 0.6217], ["H", "8f", 0.1171, 0.4905, 0.8107], ["P", "4e", 0, 0.3191, 0.25], ["P", "8f", 0.2195, 0.1122, 0.1107], ["O", "8f", 0.0354, 0.2451, 0.4625], ["O", "8f", 0.1076, 0.3934, 0.2678], ["O", "8f", 0.1405, 0.4072, 0.8438], ["O", "8f", 0.1564, 0.1727, 0.8867], ["O", "8f", 0.161, 0, 0.1028], ["O", "8f", 0.2162, 0.1802, 0.3046]], "relaxed_in": "r²SCAN+U (U = 2.3 eV on Co)", "starting_structure": "a measured one from the Crystallography Open Database"}, "ground_state": {"method": "r²SCAN+U", "program": "dft", "energy_above_hull_meV_per_atom": 0, "magnetic_order": "ferrimagnetic", "kind_of_order_is_decided_in_this_method": false}, "notes_on_the_results": {"notes": ["They are fitted to E = −Σ J e·e over pairs of unit vectors, so a positive J favours parallel spins. There are 16 couplings, out to 6.3 Å, which take in those of longer bonds. Of the couplings, 1 is too small to tell from none, and taken as none. The fit misses the energies by 0.00 meV per spin, where those energies span 4.9 meV per spin. One of the orders lies 0.68 meV per spin below the calculated order.", "All of one atom's couplings add up to: Co1 −0.19, Co2 +6.62 meV. In such a sum each counts as positive where it favours this order. In the model, parallel spins lie 1.8 meV per spin above this order, with the structure held.", "Cooled in UppASD, the model ends in a spiral or canted state, 0.81 meV per spin below this order. That gain is 27.2% of the cooled state's energy. In that state the Co2–Co2 pairs at 5.95 Å that are opposed in this order have a mean cosine of +0.90, and the Co2–Co2 pairs at 6.29 Å that are opposed in this order have a mean cosine of −0.52.", "In a classical Monte Carlo (UppASD) the cooled state orders at 15 K, against 33 K in mean field. Since that state isn't the collinear order that was calculated, neither of its temperatures is given as a value. In a ferrimagnet the Curie–Weiss temperature describes only the susceptibility far above the transition, and says little about the transition itself.", "The remaining notes are on the crystal's structure and ground state.", "The magnetic order is undecided, since the lowest states are too close to rank with confidence."]}, "run_times": {"this_property": ["r²SCAN+U single point, 22 runs (spin-polarised): from 17 s (42 atoms, 24 k-points) to 3.0 min (84 atoms, 12 k-points) on 16 vCPUs (AMD EPYC), summing to 24 min.", "UppASD, classical Heisenberg Monte Carlo temperature scan with the model's ground state (6 spins and 48 couplings per cell, supercells of some thousands of spins): 18 s on 16 vCPUs (AMD EPYC).", "Together these used 6.6 vCPU-hours."]}}